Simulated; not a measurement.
{"formula": "Y2RuZn3", "space_group": "R-3m", "property": "electric field gradients and quadrupole couplings", "method": {"name": "r²SCAN", "program": "dft", "known_error": "In our tests on 74 crystals, 83 quadrupole couplings of various elements lay typically 10% from the measured ones, and within 25% four times in five, though small ones can be far off."}, "notes": ["The gradients are for atoms at rest. Vzz is the tensor's principal value of largest size. A coupling is the size of eQVzz/h, for the isotope's tabulated quadrupole moment Q (Stone, IAEA, INDC(NDS)-0833, 2021)."], "caution": "Some of these results are doubtful; see the notes after them.", "structure": {"cell": {"a": 5.296, "c": 13.432}, "sites": [["Y", "6c", 0, 0, 0.3729], ["Ru", "3a", 0, 0, 0], ["Zn", "9d", 0.5, 0, 0.5]], "relaxed_in": "r²SCAN", "starting_structure": "a calculated one from the Alexandria database"}, "values": {"sites": {"Y": {"Vzz_1e21_V_per_m2": 3.45, "asymmetry": 0.0}, "Ru": {"Vzz_1e21_V_per_m2": 1.48, "asymmetry": 0.0, "isotope": "101Ru", "quadrupole_coupling_size_MHz": 16.5, "highest_NQR_line_MHz": 4.94}, "Zn": {"Vzz_1e21_V_per_m2": -5.21, "asymmetry": 0.18, "Vzz_axis": "towards a neighbouring Ru", "isotope": "67Zn", "quadrupole_coupling_size_MHz": 15.4, "highest_NQR_line_MHz": 4.58}}}, "ground_state": {"method": "r²SCAN", "program": "dft", "energy_above_hull_meV_per_atom": 9, "magnetic_order": "none"}, "notes_on_the_results": {"notes": ["At Y and Ru, a coarser mesh of k-points may change the gradient by up to a quarter, or by 0.04 × 10²¹ V/m² where it is small."]}, "run_times": {"this_property": ["r²SCAN single point with electric field gradients (6 atoms, 16×16×16 k-mesh): 12 s on 16 vCPUs (AMD EPYC).", "r²SCAN single point with electric field gradients (6 atoms, 12×12×12 k-mesh): 22 s on 4 vCPUs (AMD EPYC).", "Together these used 4.7 vCPU-minutes."]}}